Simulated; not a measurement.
{"formula": "CoNi2Rh", "space_group": "I4/mmm", "property": "plasma frequency and Fermi velocity", "method": {"name": "r²SCAN", "program": "The DFT code and BoltzTraP2 26.3.1", "known_error": "In our tests on 28 metals, its plasma frequencies missed the measured ones by 13% in the median and were mostly too high, most of all in the magnets Fe and FeSn, at 1.7 and 2.6 times the measured."}, "notes": ["BoltzTraP2 interpolated the bands from 7266 irreducible k-points. The sums over the Fermi surface are at 300 K, without spin–orbit coupling. The plasma frequency is Drude's, unscreened. All electrons are taken to have one mean free path λ, which isn't calculated. Correlations that make electrons heavier are left out.", "These are the figures of the magnetic order that is given, and can change much with that order.", "The remaining notes are on the crystal's structure and ground state.", "r²SCAN puts the magnetic metals Cr, Fe and Co too low in energy beside many of their compounds, so one that has been made can seem unstable, most of all where that element is among its competing phases.", "r²SCAN can give a metal moments that are too large, or that the real one lacks, and can choose the wrong order."], "caution": "The crystal's structure or ground state is in some doubt; see the notes after the results.", "structure": {"cell": {"a": 3.558, "c": 7.344}, "sites": [["Co", "2a", 0, 0, 0], ["Ni", "4d", 0, 0.5, 0.25], ["Rh", "2b", 0, 0, 0.5]], "relaxed_in": "r²SCAN", "starting_structure": "a calculated one from the Alexandria database"}, "values": {"plasma_frequency_eV": 6.43, "rms_fermi_velocity_1e5_m_per_s": 5.01, "resistivity_times_mean_free_path_1e-16_ohm_m2": 7.01, "lowest_plasma_frequency_eV": 6.21, "highest_plasma_frequency_eV": 6.54, "resistivity_times_mean_free_path_along_best_axis_1e-16_ohm_m2": 6.95, "resistivity_times_mean_free_path_along_worst_axis_1e-16_ohm_m2": 7.13, "spin_polarisation_of_current_percent": 26}, "ground_state": {"method": "r²SCAN", "program": "dft", "energy_above_hull_meV_per_atom": 10, "magnetic_order": "ferromagnetic"}, "notes_on_the_results": {"notes": ["The plasma frequency is 6.54 eV in the ab plane and 6.21 along c, with a root mean square of 6.43.", "The resistivity times λ is 6.95 × 10⁻¹⁶ Ω m² in the ab plane and 7.13 along c, with a harmonic mean of 7.01.", "The mean plasma frequency is 5.10 eV for the majority spin and 3.93 eV for the minority spin, which add in squares. In these sums the two spins have 0.15 and 0.59 states per eV and atom, with root-mean-square velocities of 8.88 and 3.42 × 10⁵ m/s. With one relaxation time, the current's spin polarisation is 26%, in favour of the majority spin.", "The remaining notes are on the crystal's structure and ground state.", "The ground state leaves out spin–orbit coupling, which is strong on Rh, and can change or remove the moments, and with them the order and any gap."]}, "run_times": {"this_property": ["r²SCAN single point with band energies, 21 runs (4 atoms, 4,800 k-points, spin-polarised): from 8 s (bands at 320 k-points) to 33 s (bands at 808 k-points) on 16 vCPUs, summing to 5.2 min.", "BoltzTraP2, band interpolation and Boltzmann transport, 4 runs (4 atoms, 11 bands): from 26 s (380 irreducible k-points) to 71 s (2,555 irreducible k-points) on 4 vCPUs (Intel Xeon), summing to 2.5 min.", "BoltzTraP2, band interpolation and Boltzmann transport (4 atoms, 11 bands, 7,266 irreducible k-points): 4.0 min on 32 vCPUs (Intel Xeon).", "Together these used 3.7 vCPU-hours."]}}